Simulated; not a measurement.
{"formula": "SiC", "space_group": "P3m1", "property": "electronic permittivity and Born charges", "method": {"name": "HSE06 perturbation theory, with the ions held, on the structure from r²SCAN", "program": "dft", "known_error": "In our tests of HSE06 on 19 crystals without moments, the electronic permittivity was typically 2% from the measured one, and at worst 35% too low."}, "notes": ["The indices and the reflectance, at normal incidence, hold well below the gap and above the vibrations, and the polarisability is by Clausius and Mossotti's relation. A single permittivity is a mean over directions, and the single index and the reflectance follow from the mean electronic permittivity. The principal indices are listed lowest first, and the birefringence is their spread.", "Tensors have x along a and y in the plane of a and b, and a Born tensor is that of the atom at its site's listed position, with a row for each direction of the field. An element's sites are numbered in the structure's order.", "The structure's stability wasn't tested in HSE06.", "The remaining notes are on the crystal's structure and ground state.", "The gap in r²SCAN is typically 20 to 30% too narrow, by our tests."], "caution": "Some of these results are doubtful; see the notes after them.", "values": {"electronic_permittivity": 6.42, "refractive_index": 2.53, "principal_refractive_indices": [2.521, 2.521, 2.558], "birefringence": 0.037, "reflectance_below_the_gap": 0.188, "electronic_polarisability_Å3_per_formula_unit": 3.18, "electronic_permittivity_tensor": [[6.36, 0, 0], [0, 6.36, 0], [0, 0, 6.54]], "born_charges_e": [{"site": "Si1", "mean": 2.75, "tensor": [[2.73, 0, 0], [0, 2.73, 0], [0, 0, 2.78]]}, {"site": "Si2", "mean": 2.76, "tensor": [[2.71, 0, 0], [0, 2.71, 0], [0, 0, 2.88]]}, {"site": "Si3", "mean": 2.75, "tensor": [[2.72, 0, 0], [0, 2.72, 0], [0, 0, 2.79]]}, {"site": "Si4", "mean": 2.75, "tensor": [[2.73, 0, 0], [0, 2.73, 0], [0, 0, 2.78]]}, {"site": "Si5", "mean": 2.77, "tensor": [[2.71, 0, 0], [0, 2.71, 0], [0, 0, 2.88]]}, {"site": "Si6", "mean": 2.75, "tensor": [[2.73, 0, 0], [0, 2.73, 0], [0, 0, 2.78]]}, {"site": "Si7", "mean": 2.76, "tensor": [[2.71, 0, 0], [0, 2.71, 0], [0, 0, 2.88]]}, {"site": "Si8", "mean": 2.67, "tensor": [[2.7, 0, 0], [0, 2.7, 0], [0, 0, 2.62]]}, {"site": "Si9", "mean": 2.75, "tensor": [[2.72, 0, 0], [0, 2.72, 0], [0, 0, 2.79]]}, {"site": "Si10", "mean": 2.67, "tensor": [[2.7, 0, 0], [0, 2.7, 0], [0, 0, 2.62]]}, {"site": "Si11", "mean": 2.68, "tensor": [[2.7, 0, 0], [0, 2.7, 0], [0, 0, 2.62]]}, {"site": "Si12", "mean": 2.68, "tensor": [[2.7, 0, 0], [0, 2.7, 0], [0, 0, 2.62]]}, {"site": "Si13", "mean": 2.68, "tensor": [[2.7, 0, 0], [0, 2.7, 0], [0, 0, 2.62]]}, {"site": "Si14", "mean": 2.68, "tensor": [[2.7, 0, 0], [0, 2.7, 0], [0, 0, 2.62]]}, {"site": "Si15", "mean": 2.75, "tensor": [[2.73, 0, 0], [0, 2.73, 0], [0, 0, 2.78]]}, {"site": "Si16", "mean": 2.75, "tensor": [[2.73, 0, 0], [0, 2.73, 0], [0, 0, 2.79]]}, {"site": "Si17", "mean": 2.76, "tensor": [[2.71, 0, 0], [0, 2.71, 0], [0, 0, 2.88]]}, {"site": "Si18", "mean": 2.75, "tensor": [[2.73, 0, 0], [0, 2.73, 0], [0, 0, 2.78]]}, {"site": "Si19", "mean": 2.76, "tensor": [[2.71, 0, 0], [0, 2.71, 0], [0, 0, 2.88]]}, {"site": "Si20", "mean": 2.75, "tensor": [[2.73, 0, 0], [0, 2.73, 0], [0, 0, 2.78]]}, {"site": "Si21", "mean": 2.76, "tensor": [[2.71, 0, 0], [0, 2.71, 0], [0, 0, 2.88]]}, {"site": "C1", "mean": -2.74, "tensor": [[-2.7, 0, 0], [0, -2.7, 0], [0, 0, -2.81]]}, {"site": "C2", "mean": -2.73, "tensor": [[-2.71, 0, 0], [0, -2.71, 0], [0, 0, -2.76]]}, {"site": "C3", "mean": -2.75, "tensor": [[-2.72, 0, 0], [0, -2.72, 0], [0, 0, -2.79]]}, {"site": "C4", "mean": -2.74, "tensor": [[-2.7, 0, 0], [0, -2.7, 0], [0, 0, -2.81]]}, {"site": "C5", "mean": -2.73, "tensor": [[-2.71, 0, 0], [0, -2.71, 0], [0, 0, -2.76]]}, {"site": "C6", "mean": -2.74, "tensor": [[-2.7, 0, 0], [0, -2.7, 0], [0, 0, -2.81]]}, {"site": "C7", "mean": -2.73, "tensor": [[-2.71, 0, 0], [0, -2.71, 0], [0, 0, -2.76]]}, {"site": "C8", "mean": -2.72, "tensor": [[-2.73, 0, 0], [0, -2.73, 0], [0, 0, -2.71]]}, {"site": "C9", "mean": -2.75, "tensor": [[-2.72, 0, 0], [0, -2.72, 0], [0, 0, -2.79]]}, {"site": "C10", "mean": -2.72, "tensor": [[-2.73, 0, 0], [0, -2.73, 0], [0, 0, -2.71]]}, {"site": "C11", "mean": -2.72, "tensor": [[-2.73, 0, 0], [0, -2.73, 0], [0, 0, -2.72]]}, {"site": "C12", "mean": -2.72, "tensor": [[-2.73, 0, 0], [0, -2.73, 0], [0, 0, -2.72]]}, {"site": "C13", "mean": -2.72, "tensor": [[-2.73, 0, 0], [0, -2.73, 0], [0, 0, -2.72]]}, {"site": "C14", "mean": -2.72, "tensor": [[-2.73, 0, 0], [0, -2.73, 0], [0, 0, -2.72]]}, {"site": "C15", "mean": -2.75, "tensor": [[-2.72, 0, 0], [0, -2.72, 0], [0, 0, -2.79]]}, {"site": "C16", "mean": -2.74, "tensor": [[-2.7, 0, 0], [0, -2.7, 0], [0, 0, -2.81]]}, {"site": "C17", "mean": -2.73, "tensor": [[-2.71, 0, 0], [0, -2.71, 0], [0, 0, -2.76]]}, {"site": "C18", "mean": -2.74, "tensor": [[-2.7, 0, 0], [0, -2.7, 0], [0, 0, -2.81]]}, {"site": "C19", "mean": -2.73, "tensor": [[-2.71, 0, 0], [0, -2.71, 0], [0, 0, -2.76]]}, {"site": "C20", "mean": -2.74, "tensor": [[-2.7, 0, 0], [0, -2.7, 0], [0, 0, -2.81]]}, {"site": "C21", "mean": -2.73, "tensor": [[-2.71, 0, 0], [0, -2.71, 0], [0, 0, -2.76]]}]}, "measured": ["Measured on SiC (F-43m): electronic permittivity 6.52.", "Measured on SiC (phase not stated): electronic permittivity 6.52 (300 K).", "Measured on SiC (α): electronic permittivity 6.7 (from n squared).", "Measured on SiC (4H, P63mc): refractive index 2.7 (298 K).", "Measured on SiC (phase not stated): refractive index 2.67 (at 589 nm).", "Measured on SiC (phase not stated): refractive index 2.67 (infrared).", "Measured on SiC (phase not stated): size of the birefringence 0.043 (visible).", "Measured on SiC (moissanite, P63mc): size of the birefringence 0.043 (synthetic).", "Measured on SiC (α (4H or 6H)): size of the birefringence 0.043 (single crystal, at 589 nm)."], "structure": {"cell": {"a": 3.079, "c": 52.865}, "sites": [["Si", "1a", 0, 0, 0], ["Si", "1a", 0, 0, 0.0953], ["Si", "1a", 0, 0, 0.238], ["Si", "1a", 0, 0, 0.4285], ["Si", "1a", 0, 0, 0.5238], ["Si", "1a", 0, 0, 0.7142], ["Si", "1a", 0, 0, 0.8095], ["Si", "1b", "1/3", "2/3", 0.0477], ["Si", "1b", "1/3", "2/3", 0.1905], ["Si", "1b", "1/3", "2/3", 0.3333], ["Si", "1b", "1/3", "2/3", 0.4761], ["Si", "1b", "1/3", "2/3", 0.619], ["Si", "1b", "1/3", "2/3", 0.7619], ["Si", "1b", "1/3", "2/3", 0.9048], ["Si", "1c", "2/3", "1/3", 0.1429], ["Si", "1c", "2/3", "1/3", 0.2856], ["Si", "1c", "2/3", "1/3", 0.3809], ["Si", "1c", "2/3", "1/3", 0.5714], ["Si", "1c", "2/3", "1/3", 0.6667], ["Si", "1c", "2/3", "1/3", 0.8571], ["Si", "1c", "2/3", "1/3", 0.9524], ["C", "1a", 0, 0, 0.0357], ["C", "1a", 0, 0, 0.131], ["C", "1a", 0, 0, 0.2738], ["C", "1a", 0, 0, 0.4642], ["C", "1a", 0, 0, 0.5595], ["C", "1a", 0, 0, 0.7499], ["C", "1a", 0, 0, 0.8453], ["C", "1b", "1/3", "2/3", 0.0835], ["C", "1b", "1/3", "2/3", 0.2262], ["C", "1b", "1/3", "2/3", 0.3691], ["C", "1b", "1/3", "2/3", 0.512], ["C", "1b", "1/3", "2/3", 0.6548], ["C", "1b", "1/3", "2/3", 0.7977], ["C", "1b", "1/3", "2/3", 0.9406], ["C", "1c", "2/3", "1/3", 0.1786], ["C", "1c", "2/3", "1/3", 0.3213], ["C", "1c", "2/3", "1/3", 0.4166], ["C", "1c", "2/3", "1/3", 0.6071], ["C", "1c", "2/3", "1/3", 0.7024], ["C", "1c", "2/3", "1/3", 0.8928], ["C", "1c", "2/3", "1/3", 0.9881]], "relaxed_in": "r²SCAN", "starting_structure": "a calculated one from the Materials Project"}, "ground_state": {"method": "r²SCAN", "program": "dft", "energy_above_hull_meV_per_atom": 0, "magnetic_order": "none"}, "notes_on_the_results": {"notes": ["Those differ slightly, which adds to the error of any difference between the runs, and can by itself fail a check.", "The field's k-mesh was a little too coarse. So HSE06's response is corrected by two thirds of the change that r²SCAN shows from that mesh to a converged one, since HSE06's electronic permittivity changed by about that share in our tests. Uncorrected, the mean electronic permittivity is 6.29."]}, "run_times": {"this_property": ["HSE06 single point (42 atoms, 25 k-points): 32 s on 16 vCPUs (AMD EPYC).", "HSE06 DFPT permittivity and Born charges with their ground state (42 atoms, 25 k-points): 8.0 min on 32 vCPUs (Intel Xeon).", "r²SCAN DFPT permittivity and Born charges with their ground state (42 atoms, 25 k-points): 42 s on 16 vCPUs (AMD EPYC).", "r²SCAN DFPT permittivity and Born charges with their ground state (42 atoms, 64 k-points, further k-points of its own for the field's response): 45 s on 16 vCPUs (AMD EPYC).", "Together these used 4.8 vCPU-hours."]}}